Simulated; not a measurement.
{"formula": "Y5O4(TeO3)2Cl3", "space_group": "C2/m", "property": "refractive index and optical absorption", "method": {"name": "r²SCAN by independent particles, moved to HSE06's gap, without excitons, local fields, phonons or spin–orbit coupling", "program": "dft", "known_error": "In our tests on 54 crystals with direct gaps over 1.2 eV, it missed the refractive index measured below the gap by 3% on average, while Abbe numbers were about a quarter too high, and absorption near the edge was often only half the measured."}, "notes": ["If p, d or f levels of Te form a band edge, spin–orbit coupling mixes them, which can brighten a weak or forbidden transition, though not one that parity forbids, and can shrink the spread between polarisations.", "Coordinates of k are in the reciprocal axes of the conventional cell.", "The remaining notes are on the crystal's structure and ground state.", "The gap in r²SCAN is typically 20 to 30% too narrow, by our tests."], "structure": {"cell": {"a": 12.105, "b": 5.534, "c": 10.001, "beta": 90.47}, "sites": [["Y", "2a", 0, 0, 0], ["Y", "4i", 0.2888, 0, 0.9], ["Y", "4i", 0.4049, 0, 0.2237], ["Te", "4i", 0.0907, 0, 0.3305], ["Cl", "2d", 0, 0.5, 0.5], ["Cl", "4i", 0.1629, 0, 0.657], ["O", "4i", 0.238, 0, 0.293], ["O", "8j", 0.0587, 0.2447, 0.2013], ["O", "8j", 0.1439, 0.2533, 0.9426]], "relaxed_in": "r²SCAN", "starting_structure": "a guess, made by putting other elements into another crystal's structure, and relaxing or resizing it with learned potentials"}, "values": {"refractive_index_at_long_wavelengths": 1.94, "electronic_permittivity": 3.78, "refractive_index_at_589_nm": 1.98, "refractive_index_at_589_nm_by_polarisation": {"at 20° from c": 1.94, "along b": 1.98, "at 20° from a": 2.03}, "birefringence_at_long_wavelengths": 0.088, "birefringence_at_589_nm": 0.096, "abbe_number": 34, "onset_of_direct_absorption_at_1_per_μm_eV": 4.96, "onset_above_band_gap_eV": 0.02, "onset_of_direct_absorption_at_10_per_μm_eV": 5.47, "direct_absorption_at_589_nm_per_μm": 0, "efficiency_of_an_ideal_solar_cell_0.5_μm_thick_by_direct_absorption_percent": 0.0}, "ground_state": {"method": "r²SCAN", "program": "dft", "energy_above_hull_meV_per_atom": 0, "magnetic_order": "none"}, "notes_on_the_results": {"notes": ["Every transition is moved up by 0.82 eV, which makes the least direct gap 4.96 eV, as in HSE06. That is also its band gap, to within 0.02 eV.", "The transition across r²SCAN's least direct gap, at a point near k = (0.07, 0.52, −0.46), is weak: its Kane energy 2|p|²/m is 0.89 eV, as a mean over polarisations. The first transition at that point whose mean Kane energy is 1 eV or more lies 1.23 eV higher.", "Some polarisation reaches 1 per μm at 4.96 eV, and at 5.32 eV all of them do, a spread of 0.36 eV. The first polarisation lies along b and the last at 37° from c, 90° apart.", "Up to 12 eV, the mean ε₂, smoothed by 0.1 eV, has peaks of 3.6 at 6.3 eV and 5.4 at 9.9 eV.", "The onsets share the error of HSE06's gap. In our tests on crystals other than halides to which it gave 4 to 6 eV, HSE06 missed 14 measured band gaps by 0.4 eV on average, nearly always too narrow, and 28 edges of absorption by as much, either way."]}, "run_times": {"this_property": ["HSE06 single point with band energies (20 atoms, 24 k-points, bands at 9 k-points): 41 s on 16 vCPUs (Intel Xeon).", "r²SCAN single point with independent-particle optics (20 atoms, 64 k-points, 177 bands, k·p interpolation between the k-points): 3.1 min on 4 vCPUs (Intel Xeon).", "r²SCAN single point with independent-particle optics (20 atoms, 64 k-points, 1 k-point for the optics, 63 empty bands): 55 s on 4 vCPUs (Intel Xeon).", "Together these used 27 vCPU-minutes."]}}